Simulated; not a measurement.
{"formula": "La5Ge2Si", "space_group": "I4/mcm", "property": "plasma frequency and Fermi velocity", "method": {"name": "r²SCAN", "program": "The DFT code and BoltzTraP2 26.3.1", "known_error": "In our tests on 28 metals, its plasma frequencies missed the measured ones by 13% in the median and were mostly too high, most of all in the magnets Fe and FeSn, at 1.7 and 2.6 times the measured."}, "notes": ["BoltzTraP2 interpolated the bands from 851 irreducible k-points. The sums over the Fermi surface are at 300 K, without spin–orbit coupling. The plasma frequency is Drude's, unscreened. All electrons are taken to have one mean free path λ, which isn't calculated. Correlations that make electrons heavier are left out.", "These are the figures of the magnetic order that is given, and can change much with that order.", "The remaining notes are on the crystal's structure and ground state.", "r²SCAN can give a metal moments that are too large, or that the real one lacks, and can choose the wrong order."], "values": {"plasma_frequency_eV": 1.8, "rms_fermi_velocity_1e5_m_per_s": 2.3, "resistivity_times_mean_free_path_1e-16_ohm_m2": 38.1, "lowest_plasma_frequency_eV": 1.44, "highest_plasma_frequency_eV": 1.96, "resistivity_times_mean_free_path_along_best_axis_1e-16_ohm_m2": 32.3, "resistivity_times_mean_free_path_along_worst_axis_1e-16_ohm_m2": 59.6, "spin_polarisation_of_current_percent": 16}, "structure": {"cell": {"a": 8.117, "c": 13.987}, "sites": [["La", "4c", 0, 0, 0], ["La", "16l", 0.1756, 0.6756, 0.1486], ["Ge", "8h", 0.3795, 0.8795, 0], ["Si", "4a", 0, 0, 0.25]], "relaxed_in": "r²SCAN", "starting_structure": "a calculated one from the Alexandria database"}, "ground_state": {"method": "r²SCAN", "program": "dft", "energy_above_hull_meV_per_atom": 43, "magnetic_order": "ferromagnetic"}, "notes_on_the_results": {"notes": ["The plasma frequency is 1.96 eV in the ab plane and 1.44 along c, with a root mean square of 1.80.", "The resistivity times λ is 32.3 × 10⁻¹⁶ Ω m² in the ab plane and 59.6 along c, with a harmonic mean of 38.1.", "The mean plasma frequency is 1.37 eV for the majority spin and 1.17 eV for the minority spin, which add in squares. In these sums the two spins have 0.46 and 0.21 states per eV and atom, with root-mean-square velocities of 2.12 and 2.66 × 10⁵ m/s. With one relaxation time, the current's spin polarisation is 16%, in favour of the majority spin."]}, "run_times": {"this_property": ["r²SCAN single point with band energies, 10 runs (16 atoms, 200 k-points, spin-polarised): from 44 s (bands at 27 k-points) to 3.1 min (bands at 320 k-points) on 16 vCPUs (AMD EPYC), summing to 18 min.", "BoltzTraP2, band interpolation and Boltzmann transport, 5 runs (16 atoms, 19 bands): from 4 s (27 irreducible k-points) to 13 s (851 irreducible k-points) on 4 vCPUs (AMD EPYC), summing to 31 s.", "Together these used 4.9 vCPU-hours."]}}